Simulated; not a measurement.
{"formula": "CsRu(PO4)2", "space_group": "P-3", "property": "Bader charges", "method": {"name": "r²SCAN, with Bader's analysis of the density", "program": "our DFT code", "known_error": "In our tests on over 100 crystals, our DFT code's and VASP's mean charges of an element differed by 0.01 e in the median, and by about 0.3 e at most, in perchlorates, where our DFT code's match a calculation with all the electrons."}, "notes": ["Sites are numbered by element in the order of the structure's list, and are given only where an element's atoms differ by 0.05 e or more.", "A Bader charge is not an oxidation state: in a salt it's usually smaller, and in an alloy it also counts how the atoms share the space.", "Our own script averages the atoms' charges, and gives any maximum of the density on a bond between two like atoms of a non-metal or metalloid to those atoms.", "The remaining notes are on the crystal's structure and ground state.", "r²SCAN can choose the wrong magnetic order, or give one to a crystal that really has none."], "caution": "The crystal's structure or ground state is in some doubt; see the notes after the results.", "structure": {"cell": {"a": 4.852, "c": 9.147}, "sites": [["Cs", "1a", 0, 0, 0], ["Ru", "1b", 0, 0, 0.5], ["P", "2d", "1/3", "2/3", 0.3155], ["O", "2d", "1/3", "2/3", 0.1532], ["O", "6g", 0.0565, 0.3484, 0.377]], "relaxed_in": "r²SCAN", "starting_structure": "a calculated one, made by putting other elements into a structure from the Materials Project or the Crystallography Open Database and relaxing it with the learned potential PET-OMat"}, "values": {"mean_charges_e": {"Cs": 0.93, "Ru": 2.29, "P": 3.87, "O": -1.37}, "charges_of_unlike_sites_e": {"O1": -1.51, "O2": -1.32}, "mean_basin_volumes_Å3": {"Cs": 37.3, "Ru": 9.6, "P": 2.9, "O": 15.7}}, "ground_state": {"method": "r²SCAN", "program": "our DFT code", "energy_above_hull_meV_per_atom": 0, "magnetic_order": "antiferromagnetic"}, "notes_on_the_results": {"notes": ["The basins leave out 4% of the cell, where the density is under 0.001 electrons per bohr³.", "The remaining notes are on the crystal's structure and ground state.", "A non-collinear magnetic order, of which none was calculated, is likely to be lower.", "Without a U, the gap in r²SCAN of a compound with moments on an open d shell can be several times too narrow.", "The ground state leaves out spin–orbit coupling, which is strong on Ru, and can change or remove the moments, and with them the order and any gap."]}, "run_times": {"this_property": ["Our DFT code, r²SCAN single point with Bader charges (24 atoms, 128 k-points, spin-polarised): 23 s on 16 vCPUs (AMD EPYC)."]}}